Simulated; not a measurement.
{"fragment": "NiCl", "formula": "NiCl", "covered_by": "Al(CH3)*, 7 in the cell, or 7.5 a nm²", "face": "NiAl(110)", "about": "Part of a network of reactions for the thermal atomic layer deposition of NiAl on itself. The slab was cut from the crystal at rev-vdW-DF2's lattice (a = 2.881 Å), and is 6.2 Å thick, with its lowest 50% of atoms held and Al and Ni outermost. In rev-vdW-DF2 it had the lowest surface energy of 8 endings of 5 low-index faces that aren't polar, each in its smallest cell, at chemical potentials midway between those of the film's equilibria with its two neighbouring solids. In rev-vdW-DF2's tests of this slab with Cl, CO and an adatom, a finer k-mesh than the energies' moved an energy of adsorption by up to 0.02 eV (1.2%), a wider cell (where the site was the same) by 0.01 eV (1.1%), and more held layers by 0.04 eV (2.9%), where the percentages are of those energies' mean size.", "method": "Plane-wave PAW DFT in our DFT code. rev-vdW-DF2 made the structures and vibrations, from starts that learned potentials proposed, and r²SCAN+rVV10, optB88-vdW and RPBE are single points on those structures. optB88-vdW is close kin to rev-vdW-DF2, so their agreement shows little. RPBE has no dispersion, so it binds large fragments too weakly, to the slab and to each other. A star marks what is adsorbed. Energies are electronic, with no zero-point energy unless they say so. PET-MAD ran with D3 dispersion. The slab is Al32Ni32, with its lowest 32 atoms held, in a cell of 0.94 nm² by 25 Å, with a dipole correction. Its k-mesh is 2×2 shifted for structures and 3×3 for energies, which are extrapolated from a Gaussian smearing of 0.2 eV. Each energy had a search for lower electronic states. rev-vdW-DF2's also tested for a magnet, and the other methods have spin only where it found one. In a bond or a structure the slab's atoms are marked (s) and the layer's (l), and z is from the slab's highest atom under the layer alone. Atoms count as bonded within 1.22 times the sum of their covalent radii plus 0.1 Å, and hollows of different stacking aren't told apart. Wavenumbers are with the slab held still, so by the reduced mass the stretch of a bond to one of its atoms is too low, by up to about half where that atom is much the lighter. The layer is held still too, so the stretch of a heavy atom's bond to one of its light atoms can be several times too low. The layer's copies are spectators, and whatever the equation names is added to them. Every structure has that same count, which stay whole on the slab but are arranged anew, and its energy is taken against the layer alone, as its own search arranged it, which needn't be the lowest way. What is added can squeeze the spectators into the rest of a small cell, which can cost more than on a wide face at this coverage. Only a metal atom that is added, bare or in a complex, may bond to spectators, and not if one of its ligands is their like. Any other bond to one counts as another species, and so as another step. Whether such a layer would form, or last at a process's temperature, isn't tested here.", "the_layer_alone_in_rev-vdW-DF2": {"copies_by_their_bonds": {"Al to 2 Al and 2 Ni": 7}, "contacts_of_bonding_length_between_copies": {"Al–Al": 6}}, "known_errors": ["Against 9 binding energies of H, O and small molecules on Ru, Rh and Ir, derived from measurements, the mean absolute error was 0.33 eV (29% of the mean size) in rev-vdW-DF2, 0.49 (43%) in r²SCAN+rVV10, 0.33 (29%) in optB88-vdW and 0.29 (25%) in RPBE. In rev-vdW-DF2, all of them were too strong. RPBE's error is mostly that of NH₃ and two alkanes, which it binds too weakly or not at all. In rev-vdW-DF2, 7 differences between them of over 0.2 eV (0.61 on average) were 25% off, and 100% had the right sign. So rev-vdW-DF2 missed our pass mark (0.2 eV and 25%, with differences under 50% off and 85% right in sign). Trends between faces are barely tested. No measured case had a halogen, a precursor or a large ligand, or was on Mo or a compound.", "In all 26 whole reactions that were checked against tabulated enthalpies (of metal halides, carbonyls and RuO₄), all four methods put the way from the gaseous precursor to the film too far uphill, by a mean 1.6 to 1.9 eV a molecule (47% to 57% of the mean size). Their spread doesn't show this error, and how it's shared among the steps is unknown.", "That check is of clean faces. Among spectators only two values were checked, water's binding among O on Ru and CO's barrier to burning among O on Rh (with 0.44 of a layer, against the measured 0.5), and the mean absolute error was 0.18 eV (20% of the mean size) in rev-vdW-DF2, 0.33 (37%) in r²SCAN+rVV10, 0.18 (21%) in optB88-vdW and 0.27 (30%) in RPBE. These are too few for a pass.", "A lower arrangement may exist. A fragment that is no step's reactant has seldom had such a start.", "Of 161 random states and tops on covered faces, a search twice as long from another seed found one lower by over 0.1 eV for 29 (18%), by 1.12 eV at most, and only a higher one for 25. It found one for 1 of the 2 that had none.", "In 14 random cases with no spin in the narrower cells, VASP's r²SCAN+rVV10 gave the saddles' heights over their two ends within 0.008 eV of this program's on average (1.0% of their mean size), and 0.04 eV at worst."], "search": "The learned potential PET-MAD relaxed 56 starts, and then 80 changes to the lowest. Some were set aside, as it bonded to a spectator (46 starts); a spectator rose out of contact with the slab (1 start). Another learned potential relaxed the lowest again. DFT relaxed 5 of the proposed structures.", "reaction": "Ni(solid) + HCl(g) → NiCl* + 0.5 H2(g)", "its_energy_eV": {"covered": {"rev-vdW-DF2": -0.39, "r²SCAN+rVV10": -0.3, "optB88-vdW": -0.44, "RPBE": 0.36, "range": "0.80 eV, 215% of their mean size (0.14 eV without RPBE)", "signs": "differ, but only by RPBE's"}, "clean": {"rev-vdW-DF2": -0.48, "r²SCAN+rVV10": -0.39, "optB88-vdW": -0.59, "RPBE": -0.21}}, "rise_from_the_clean_face_eV": {"rev-vdW-DF2": 0.09, "r²SCAN+rVV10": 0.09, "optB88-vdW": 0.15, "RPBE": 0.58, "range": "0.49 eV, 215% of their mean size (0.06 eV without RPBE)", "signs": "agree"}, "in_rev-vdW-DF2": {"bonded": "Ni to 2 Al and 2 Ni; Cl to 1 Al; Ni to a spectator's Al (×3)", "bonded_on_the_clean_face": "Ni to 2 Al and 2 Ni; Cl to 1 Al", "bonds_to_the_slab_Å": {"Ni1–Ni(s)": [2.46, 2.52], "Ni1–Al(s)": [2.49, 2.71], "Cl2–Al(s)": [2.38]}, "own_bonds_Å": {"Ni1–Cl2": 2.35}, "bader_charge_e": -1.45, "bader_charges_e": {"Ni1": -0.7, "Cl2": -0.75}, "work_function_eV": {"the_layer_alone": 4.16, "with_it": 4.31}, "to_the_nearest_spectators_Å": ["Ni1–Al(l) 2.33", "Ni1–Al(l) 2.66", "Ni1–Al(l) 2.79"], "structure_Å": "Ni1 0.00 0.00 1.70; Cl2 1.81 -1.22 2.58; Al(s) -1.29 1.12 -0.11; Al(s) 1.85 -1.29 0.20; Ni(s) -0.62 -1.34 -0.27; Ni(s) 1.15 1.07 -0.26; Al(l) -2.30 0.04 2.02; Al(l) 1.75 2.01 1.81; Al(l) -1.33 -2.46 1.80"}, "notes_on_the_results": {"doubts": ["In rev-vdW-DF2 1 of 5 starts of NiCl* didn't stay as they were. The lowest of those bonded to a spectator, or changed or pushed off one, 0.19 eV above the given state."]}, "run_times": ["a search for a fragment's layers with the learned potential PET-MAD (119 atoms): 1,716 s on 16 vCPUs (AMD EPYC).", "anneals by molecular dynamics, and relaxations with a learned potential, and not DFT (99 atoms): 144 s on one shared H100.", "relaxations with a learned potential, and not DFT, 2 runs (99 to 101 atoms): 2 s each on one shared H100.", "rev-vdW-DF2 relaxation of a slab in our DFT code, 9 runs (99 to 101 atoms): 70 to 284 s each on 16 vCPUs (AMD EPYC, Intel Xeon).", "rev-vdW-DF2 single point on a slab in our DFT code, with a search for lower electronic states, 4 runs (99 to 101 atoms): 36 to 195 s each on 16 vCPUs (AMD EPYC).", "a search for a fragment's poses with the learned potential PET-MAD (66 atoms): 94 s on 16 vCPUs (AMD EPYC).", "a search for a fragment's poses among spectators with the learned potential PET-MAD (101 atoms): 673 s on 16 vCPUs (AMD EPYC).", "r²SCAN+rVV10 single point on a slab in our DFT code, with a search for lower electronic states, 2 runs (99 to 101 atoms): 129 to 214 s each on 16 vCPUs (AMD EPYC, Intel Xeon).", "optB88-vdW single point on a slab in our DFT code, with a search for lower electronic states, 2 runs (99 to 101 atoms): 33 to 37 s each on 16 vCPUs (AMD EPYC).", "RPBE single point on a slab in our DFT code, with a search for lower electronic states, 2 runs (99 to 101 atoms): 22 to 30 s each on 16 vCPUs (AMD EPYC).", "rev-vdW-DF2 force constants of an adsorbate by finite differences in our DFT code (101 atoms): 120 s on 16 vCPUs (AMD EPYC)."]}